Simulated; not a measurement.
{"formula": "Sc5RuAl2", "space_group": "Pbam", "property": "orbital make-up of the electronic states", "method": {"name": "r²SCAN, with Löwdin's projections of the states", "program": "our DFT code", "known_error": "In our tests on 61 crystals, our DFT code and VASP agreed within 0.05 eV on a centre and 1 point on a share nine times in ten, but another choice of orbitals often changes a share by 10 to 60% of itself, and typically moves a centre by 0.1 eV, or by 0.3 for an early metal's d and 0.7 for a metal's p."}, "notes": ["Our DFT code projects the states on free atoms' orbitals, made orthogonal by Löwdin's method, and our own script averages over energy, so counts and shares are approximate.", "A shell's centre is the mean energy of the middle 80% of its filled states, over all its element's atoms, and its marks are the means around their 10% and 90% points. Its count includes its share of the bonds, so a formally empty shell has one too.", "Energies are from the Fermi level, and states are counted down to −12 eV, or −17 for Sc 3d and Al 3p. A shell may have gaps between its marks, so its centre is a mean and needn't be a level. Weight in a distant band can pull a mark far out, and the centre too.", "Densities of states are of both spins, and are converged to about 5%, except beside narrow peaks and in dips. Those at the Fermi level are averaged over about 0.1 eV, so beside a steep edge they take in its tail.", "The rest of the states lies in shells that aren't named, such as most elements' outer s, or in no orbital, as between the atoms. Most metals' empty p shells aren't projected on, so their neighbours' counts and shares take in part of that weight.", "The d shell of Sc is wide enough to take in part of the neighbours' states, so its weight in the filled states and at the Fermi level can be too high."], "structure": {"cell": {"a": 6.031, "b": 11.475, "c": 4.639}, "sites": [["Sc", "2a", 0, 0, 0], ["Sc", "4g", 0.1168, 0.2789, 0], ["Sc", "4h", 0.1642, 0.6045, 0.5], ["Ru", "2c", 0, 0.5, 0], ["Al", "4h", 0.1443, 0.8599, 0.5]], "relaxed_in": "r²SCAN", "starting_structure": "a calculated one from the Alexandria database"}, "values": {"filled_shells": {"Sc 3d": {"electrons_per_atom": 1.8, "centre_eV": -1.54, "lower_mark_eV": -3.6, "upper_mark_eV": -0.3}, "Ru 4d": {"electrons_per_atom": 7.5, "centre_eV": -2.2, "lower_mark_eV": -2.9, "upper_mark_eV": -1.4}, "Al 3p": {"electrons_per_atom": 2.6, "centre_eV": -2.04, "lower_mark_eV": -4.1, "upper_mark_eV": -0.5}}, "states_at_the_fermi_level_per_eV_per_atom": 0.66, "mean_states_per_eV_per_atom_in_ranges_from_the_fermi_level": {"−1.5 to 0 eV": 0.73, "−0.3 to 0 eV": 0.62, "0 to 0.3 eV": 0.6, "0 to 1.5 eV": 0.98}, "shares_at_the_fermi_level_percent": {"Sc 3d": 66, "Al 3p": 18, "Ru 4d": 4, "the rest": 12}, "states_at_the_fermi_level_per_eV_per_atom_of_its_element": {"Sc 3d": 0.69, "Ru 4d": 0.22, "Al 3p": 0.48}}, "ground_state": {"method": "r²SCAN", "program": "our DFT code", "energy_above_hull_meV_per_atom": 37, "magnetic_order": "none"}, "notes_on_the_results": {"notes": ["Within 1.5 eV of the Fermi level the density of states, per eV and atom and averaged over about 0.1 eV, is highest (1.30) at the upper end of that range. Within 1.5 eV of the Fermi level it is lowest (0.55) at +0.20 eV."]}, "run_times": {"this_property": ["Our DFT code, r²SCAN single point with density of states (16 atoms, 144 k-points, 924-point k-mesh for the density of states): 49 s on 16 vCPUs (AMD EPYC)."]}}